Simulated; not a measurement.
{"property": "binding of a point defect to a dislocation", "host": "Si", "host_structure": "diamond-cubic", "dislocation": "30° Shockley partial", "burgers_vector": "1/6⟨112⟩, 2.22 Å long", "line": "⟨110⟩", "glide_plane": "{111}", "form": "glide set, with its core atoms paired along the line", "defect": "interstitial F", "series": ["Interstitials at the 30° Shockley partial in Si, by defect", "Interstitial F at the dislocations of Si, by dislocation", "Interstitial F at the 30° Shockley partial in diamond-cubic elements, by host"], "definition": "The defect's energy in the perfect crystal less that at its best place found at the core, each over the same cell without it, so that a positive value means attraction. The defect is defined by the atoms added and removed, and may take any shape. The main value has the Fermi level at the middle of each method's own gap, and on each side the charge that HSE06 makes stable there, among those found. The cores' own bands keep their filling.", "cell": "A periodic cell of 576 atoms, 15.4 Å long along the line, has two straight dislocations of opposite sign, joined by a ribbon of intrinsic stacking fault. Each lies 18 Å from the nearest other, and the cell was strained to cancel its mean stress, except along the line. One dislocation takes the defect.", "method": "Plane-wave PAW DFT in our DFT code, at 0 K, with no vibrations or spin–orbit coupling. Every run has a cutoff of 330 eV (the middle of its fade, and below the program's default for many elements) and Gaussian smearing of 0.01 eV. r²SCAN relaxed the structures, at its own lattice. The values in HSE06 and a dielectric-dependent r²SCAN hybrid (8.5% exact exchange, which is 1/ε∞ in r²SCAN) are single points on those. Each supercell's energy follows our DFT code's search for lower electronic states, magnetic ones included. The reference is a perfect supercell of 576 atoms with the same length along the line. Forces are under 0.02 eV/Å, at the k-point (¼, ¼, ¼). Charged cells have Kumagai and Oba's correction, with r²SCAN's static permittivity (a mean of 11.7), and the two cells are aligned by the potential at the atoms farthest from the cores. A charge counts only where our own test finds its carriers bound to the defect, and not spread through the cell or along a core. A carrier that only a hybrid's own relaxation would trap is missed.", "search": "At the core the learned potential PET-MAD made 96 relaxations, from unlike hollows and other places and from random leaps. At each charge of the main search another learned potential relaxed 76 starts. DFT relaxed 12 structures: the lowest of those, and at other charges its own lowest. The perfect crystal was searched likewise, with 7 in DFT.", "known_errors": "This kind of calculation missed its small check against measurements. In Si, r²SCAN binds neutral O 44% and neutral B 90% more strongly than measured, and neutral Au 53% more weakly, though measurements average over sites. A weaker check of sites, mostly against images of nitride alloys, passed with 9 of 10: in eight cases in GaN, AlN and diamond (four from one experiment) r²SCAN puts the solute on the observed side of the core, as its size alone would, and in GaN it picks the dislocation that gathers more Al, but not the one that gathers more Mg. Binding energies in other hosts, and the charge levels, are unchecked. In 15 repeats, a cell with 1.8 times the atoms changed r²SCAN's binding by 0.025 eV (3%) on average, and by up to 0.08 eV (20%) for a charged dopant in GaAs. In 5, a longer line changed it by 0.016 eV (1%) on average. In 29 random cases, two searches from different seeds, one twice as wide and neither with exchanges of atoms, gave main values within 0.05 eV in 25. For a vacancy and an interstitial in SiC they differed by 0.6 and 0.7 eV (19 and 66%). In 6 cases the energy at some charge differed by over 0.1 eV, so the other charges and the levels are less sure. On 67 bindings in 14 semiconductors, r²SCAN in VASP differed by 0.024 eV (2%) on average, and at most by 0.18 eV (43%), for Cu in InP. That leaves out five in which VASP ended in another spin state, and those in which it gave no value. In 58 tests of r²SCAN, PBEsol and RPBE on small cells, these settings gave forces within 0.5% of those at 600 eV with the default cores.", "charge": {"at_the_core": -1, "in_the_perfect_crystal": 1}, "binding_energy_eV": {"r²SCAN": 1.01, "HSE06": 0.77, "dielectric-dependent r²SCAN hybrid": 0.93}, "agreement": "All find attraction. They span 0.24 eV, or 27% of their mean size.", "by_charge": {"+1": {"r²SCAN at the core": "2 Si at 1.79–1.81 Å, 0.0 μB", "r²SCAN in the perfect crystal": "2 Si at 1.75 Å, 0.0 μB", "binding_eV": {"r²SCAN": 0.77, "HSE06": 0.77}}, "0": {"r²SCAN at the core": "1 Si at 1.71 Å, 1.0 μB", "r²SCAN in the perfect crystal": "leaves electrons in a band"}, "−1": {"r²SCAN at the core": "1 Si at 1.75 Å, 0.0 μB", "r²SCAN in the perfect crystal": "10 Si at 2.33–2.77 Å, 0.0 μB", "binding_eV": {"r²SCAN": 1.36, "HSE06": 1.28}}, "−3": {"r²SCAN at the core": "not calculated", "r²SCAN in the perfect crystal": "leaves electrons in a band"}}, "charge_levels": {"about": "Transitions between the charges that count, in eV above the perfect crystal's valence edge, so with no shallow, hydrogen-like ones. HSE06 has only the charges that r²SCAN makes stable in or near its gap, at the core or in the crystal. The core's are given only within the window in which the clean core stays neutral, as judged by the clean array's bands and by opening a bond to trap two carriers.", "r²SCAN": {"crystal's_gap": 0.77, "in_the_perfect_crystal": {"+1/−1": 0.56}, "window": [0.14, 0.73], "at_the_core": {"+1/−1": 0.27}, "binding_eV_with_the_Fermi_level_at_the_window's_ends": [0.77, 1.36]}, "HSE06": {"crystal's_gap": 1.15, "in_the_perfect_crystal": {"+1/−1": 0.83}, "window": [0.16, 1.11], "at_the_core": {"+1/−1": 0.57}, "binding_eV_with_the_Fermi_level_at_the_window's_ends": [0.77, 1.28]}}, "by_place": {"about": "r²SCAN's binding at each unlike place that it relaxed, with the charge −1 there and in the perfect crystal. It leaves out 3 where the defect didn't hold that charge or the other dislocation changed, which may be lower.", "columns": ["x from the core's middle (Å)", "y", "the clean site's volume (% over the crystal's)", "nearest atoms", "binding (eV)"], "rows": [[0.4, -0.1, 4.5, "1 Si at 1.75 Å", 1.36], [-0.1, 0.7, 3.4, "1 Si at 1.72 Å", 1.17]]}, "structures_in_r²SCAN": {"about": "Of the main states. Atoms are given in Å from the guest, with z along the line, and at the core y normal to {111}. The crystal's nearest neighbours are 2.36 Å apart. An interstitial's clean site is the six nearest atoms of the clean cell. A Löwdin charge depends on its basis, and suits only a comparison of the two places.", "clean_core": {"period_ang": 7.7, "in_7.70_ang_of_line": {"rings_of_3_4_5_or_7_atoms": {"5": 3}, "atoms_without_their_four_usual_neighbours": {}}, "shortest_and_longest_bonds_ang": {"Si–Si": [2.31, 2.46]}, "least_and_greatest_bond_angle_deg": [90, 126]}, "at_the_core": {"ang_from_the_core's_middle": 0.4, "side": "level with its middle", "clean_site's_Voronoi_volume_percent_over_the_crystal's": 4.5, "electron's_potential_energy_at_the_clean_site_over_the_far_atoms'_eV": -0.09, "nearest_atoms": "1 Si at 1.75 Å", "host_atoms_that_moved_over_0.3_bonds": 0, "Lowdin_charge_e": -0.54, "moment_added_to_the_cell_muB": 0.0, "charge_correction_eV": 0.06, "atoms": ["F 0.00 0.00 0.00", "Si 1.27 -0.09 1.21", "Si -0.42 0.89 2.58", "Si 2.74 0.68 -0.50", "Si -2.25 -0.08 -1.83", "Si -0.30 0.87 -2.82", "Si 1.34 -2.45 1.01", "Si 1.77 -0.11 -2.53", "Si -2.45 -0.09 2.15", "Si -0.93 -3.18 0.62", "Si -3.39 0.69 0.12", "Si -2.10 -2.41 -1.38", "Si -0.36 3.13 1.86", "Si -0.32 3.12 -2.14", "Si 1.38 -2.44 -2.87", "Si -1.40 3.80 -0.12", "Si -2.13 -2.42 2.47", "Si 2.46 -3.25 -0.92", "Si 2.91 3.04 -0.36"]}, "in_the_perfect_crystal": {"nearest_atoms": "2 Si at 1.75 Å", "host_atoms_that_moved_over_0.3_bonds": 0, "Lowdin_charge_e": -0.41, "moment_added_to_the_cell_muB": 0.0, "charge_correction_eV": 0.07, "atoms": ["F 0.00 0.00 0.00", "Si -0.03 1.75 0.01", "Si -0.03 -1.75 0.01", "Si 2.27 2.10 0.01", "Si 1.12 -2.10 -1.98", "Si 1.12 -2.09 2.00", "Si -1.18 2.09 -1.98", "Si -1.18 2.09 2.00", "Si -2.33 -2.09 0.01", "Si 3.30 -1.19 -1.90", "Si 3.29 1.19 -1.92", "Si 3.30 -1.19 1.92", "Si 3.29 1.19 1.94", "Si -0.02 1.18 -3.83", "Si -0.04 -1.19 -3.83", "Si -0.02 1.18 3.85", "Si -0.04 -1.19 3.85", "Si -3.35 -1.18 -1.92", "Si -3.36 1.19 -1.90", "Si -3.35 -1.18 1.94", "Si -3.36 1.19 1.92"]}}, "run_times": ["r²SCAN relaxation of the host alone in the dipole's cell, with a search for lower electronic states, in our DFT code (576 atoms): 293 s on 32 vCPUs (AMD EPYC).", "a search of a defect's sites and shapes, with the learned potential PET-MAD, 2 runs (576 atoms): 474 to 516 s each on 16 vCPUs (AMD EPYC).", "r²SCAN relaxation of the defect in the dipole's cell, with a search for lower electronic states, in our DFT code, 12 runs (577 atoms): 385 to 2,331 s each on 32 vCPUs (AMD EPYC, Intel Xeon).", "relaxations with a learned potential, and not DFT, 10 runs (577 atoms): 4 to 18 s each on one shared H100.", "HSE06 single point of the defect in the dipole's cell, with a search for lower electronic states, in our DFT code, 2 runs (577 atoms): 44 to 54 s each on one H200.", "HSE06 single point of the host alone in the dipole's cell, with a search for lower electronic states, in our DFT code (576 atoms): 46 s on one H100.", "r²SCAN relaxation of carriers that the clean core traps, in the dipole's cell, with a search for lower electronic states, in our DFT code, 2 runs (576 atoms): 335 to 360 s each on 32 vCPUs (AMD EPYC).", "dielectric-dependent r²SCAN hybrid single point of the defect in the dipole's cell, with a search for lower electronic states, in our DFT code (577 atoms): 65 s on one H200.", "dielectric-dependent r²SCAN hybrid single point of the host alone in the dipole's cell, with a search for lower electronic states, in our DFT code (576 atoms): 57 s on one H200.", "r²SCAN relaxation of the host alone in the perfect supercell, with a search for lower electronic states, in our DFT code (576 atoms): 321 s on 32 vCPUs (AMD EPYC).", "r²SCAN relaxation of the defect in the perfect supercell, with a search for lower electronic states, in our DFT code, 7 runs (577 atoms): 452 to 1,086 s each on 32 vCPUs (AMD EPYC, Intel Xeon).", "HSE06 single point of the defect in the perfect supercell, with a search for lower electronic states, in our DFT code, 2 runs (577 atoms): 45 to 47 s each on one H200.", "HSE06 single point of the host alone in the perfect supercell, with a search for lower electronic states, in our DFT code (576 atoms): 47 s on one H100.", "dielectric-dependent r²SCAN hybrid single point of the defect in the perfect supercell, with a search for lower electronic states, in our DFT code (577 atoms): 61 s on one H100.", "dielectric-dependent r²SCAN hybrid single point of the host alone in the perfect supercell, with a search for lower electronic states, in our DFT code (576 atoms): 56 s on one H200."]}